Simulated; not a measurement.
{"formula": "La2CuSn3", "space_group": "Cm", "property": "Mössbauer parameters", "of": {"nucleus": "119Sn"}, "method": {"name": "r²SCAN", "program": "dft", "known_error": "In our tests its isomer shifts missed 27 measured ones by 0.12 mm/s on average, and its splittings were typically a quarter off, and too large for tin(II)."}, "notes": ["The parameters are for atoms at rest. Velocities are for the γ ray of 23.87 keV. The splitting has the sign of eQVzz, for the excited level's tabulated quadrupole moment Q of −132 mb (Stone, IAEA, INDC(NDS)-0833, 2021). A site's number counts its element's sites in the structure's order.", "The hyperfine field rests on the calculated magnetic order, leaves out its orbital and dipolar parts, and isn't given as a value. At Sb in Pd₂MnSb it was 15% too large (Phys. Rev. C 13, OSTI 7362589).", "The isomer shift is against CaSnO₃ or SnO₂, from the density at the nucleus by a straight line that is fitted to the measured shifts of 27 sites. How well it ranks similar crystals hasn't been tested.", "Spin–orbit coupling is left out, which can move the gradients at and beside Sn. In our tests it moved some heavy elements' by next to nothing, and Bi's in Bi₂Se₃ by over half.", "The gradients are those of the magnetic state, whose order, uneven filling of the orbitals or slight distortion can give a site a gradient or an asymmetry that the structure's symmetry forbids."], "caution": "The crystal's structure or ground state is in some doubt; see the notes after the results.", "values": {"sites": {"Sn1": {"isomer_shift_mm_per_s": 2.1, "quadrupole_splitting_mm_per_s": 1.54, "Vzz_1e21_V_per_m2": -17.2, "asymmetry": 0.7, "Vzz_axis": "at 15° to its shortest bond (to Cu)", "contact_hyperfine_field_T": null}, "Sn2": {"isomer_shift_mm_per_s": 2.07, "quadrupole_splitting_mm_per_s": -0.91, "Vzz_1e21_V_per_m2": 10.5, "asymmetry": 0.49, "Vzz_axis": "at 13° to its shortest bond (to Cu)", "contact_hyperfine_field_T": null}, "Sn3": {"isomer_shift_mm_per_s": 1.94, "quadrupole_splitting_mm_per_s": 1.28, "Vzz_1e21_V_per_m2": -14.2, "asymmetry": 0.73, "Vzz_axis": "along b", "contact_hyperfine_field_T": null}}, "mean_isomer_shift_mm_per_s": 2.04}, "structure": {"cell": {"a": 11.695, "b": 4.638, "c": 7.703, "beta": 130.55}, "sites": [["La", "2a", 0, 0, 0], ["La", "2a", 0.1129, 0, 0.6335], ["Cu", "2a", 0.3828, 0, 0.2306], ["Sn", "2a", 0.3873, 0, 0.5949], ["Sn", "2a", 0.6721, 0, 0.4051], ["Sn", "2a", 0.7457, 0, 0.0626]], "relaxed_in": "r²SCAN", "starting_structure": "a calculated one from the Alexandria database"}, "ground_state": {"method": "r²SCAN", "program": "dft", "energy_above_hull_meV_per_atom": 94, "magnetic_order": "ferromagnetic", "kind_of_order_is_decided_in_this_method": false}, "notes_on_the_results": {"notes": ["At Sn1 the calculation gives a contact hyperfine field of −3.0 T, counted as positive along the crystal's net spin moment.", "At Sn2 the calculation gives a contact hyperfine field of −0.3 T, counted as positive along the crystal's net spin moment.", "At Sn3 the calculation gives a contact hyperfine field of −1.5 T, counted as positive along the crystal's net spin moment.", "By Löwdin's projections, Sn1's valence shell holds 1.43 s and 2.81 p electrons, of which the p orbital along the axis of Vzz holds 1.12 electrons, and the two across it 0.85 each on average; Sn2's valence shell holds 1.39 s and 2.77 p electrons, of which the p orbital along the axis of Vzz holds 0.87 electrons, and the two across it 0.95 each on average; Sn3's valence shell holds 1.44 s and 3.00 p electrons, of which the p orbital along the axis of Vzz holds 1.15 electrons, and the two across it 0.93 each on average. These counts move charge from anions to cations, so they compare only between sites with like neighbours, and to about 0.03 electron. In our tests such counts followed large changes of a gradient, but not always those of about 10%. In a few test crystals an s electron was worth about +3.6 mm/s of shift, and a p electron −0.4.", "The remaining notes are on the crystal's structure and ground state.", "The magnetic order is undecided, since the lowest states are too close to rank with confidence. DFT often gives a metal weak moments that the real one lacks, so this one's may not be real."]}, "run_times": {"this_property": ["r²SCAN single point with electric field gradients, 2 runs (6 atoms, spin-polarised): 1.8 min (2,673 k-points) and 1.9 min (1,176 k-points) on 16 vCPUs.", "r²SCAN single point (6 atoms, 576 k-points, spin-polarised): 1.7 min on 16 vCPUs (Intel Xeon).", "Together these used 86 vCPU-minutes."]}}